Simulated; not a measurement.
{"material": "GaN with Be on 25% of the cation sites and Zr on 25% of the cation sites, stress-free", "series": ["GaN with 12 X on cation sites and 12 Zr on cation sites, in a cell of 48 formula units, stress-free: the element X changes", "GaN with 12 Be on cation sites and 12 X on cation sites, in a cell of 48 formula units, stress-free: the element X changes", "GaN with n Be on cation sites and n Zr on cation sites, in a cell of 48 formula units, stress-free: the number n changes"], "method": "Plane-wave PAW DFT in our DFT code, with static nuclei, in a neutral periodic cell of 48 formula units, Ga24Be12Zr12N48. Structures were searched with the learned potential PET-MAD, which also proposed the steps, and relaxed on r²SCAN+rVV10's forces at the k-point (¼, ¼, ¼). Values in r²SCAN, PBEsol and LDA are each relaxed again in that functional, on its own lattice, and HSE06's are single points on the r²SCAN+rVV10 structures. Energies, gaps and charges are taken on four k-points that include Γ, after a search for lower electronic states, which also tries spin in the main method, and in the others if the gap is narrow. A gap is between the last filled and the first empty level there, a defect's included. The smooth cutoff is centred at 570 eV, or 510 eV in HSE06. The cell's size and c/a are free, and it keeps its hexagonal or cubic shape. The cations are in one fixed quasi-random arrangement. Coordinations are Hoppe's effective ones, with their weighted bond lengths. The layered structure is the wurtzite's own cell, relaxed with each column's mean buckling held at zero, so it needn't be a minimum. Rock salt and zinc blende have a quasi-random arrangement of their own. Two cells' levels are lined up by the mean electrostatic potential at their N atoms. There is no vibrational, surface or interface energy.", "known_errors": ["The checks against measurements give mean differences, for r²SCAN+rVV10 unless another method is named. Our marks were set beforehand. A value's is in brackets, and changes between compositions or stresses have to be within 50% of their size, with 80% going the right way.", "The lattice constant a, against AlScN and GaScN films: 0.8% off on 13 values (mark 1%); the changes are 31% off; 9 of 9 go the right way. This met our marks.", "The ratio c/a, against AlScN, AlBN, GaScN and ZnMgO films: 0.9% off on 20 values (mark 1.5%); the changes are 33% off; 12 of 12 go the right way. This met our marks.", "The HSE06 gap, against AlScN, AlBN, AlYN and ZnMgO films: 12% off on 13 values (mark 10%); the changes are 39% off; 7 of 8 go the right way. This missed our marks.", "The dopant's share past which rock salt is lower than wurtzite, against where it first appears in films: 33% off on 4 values (mark 25%). This missed our marks. It's 49% against 35 to 40% in AlScN, 37% against 58% in ZnMgO, and 19% against 30% in AlCrN.", "Other dopants weren't checked, nor the effects of vacancies or strain.", "VASP's r²SCAN+rVV10 differs by 1% on 7 energies (of 339 meV per formula unit on average).", "In undoped crystals, on 33 energies (of 350 meV per formula unit on average), the differences from the RPA are 3% for r²SCAN+rVV10, 5% for r²SCAN, 9% for PBEsol, 6% for LDA and 4% for HSE06.", "A doped cell's stress-free phases are searched twice, the second time harder. So a lower form may remain.", "Another quasi-random arrangement of the dopants changed 36 energies between phases by 5% on average, and 27 meV per formula unit at most."], "doubts": ["Some of these results are doubtful; see the notes after them."], "energy_over_the_wurtzite_phase_meV_per_formula_unit": {"layered hexagonal (held flat)": {"r²SCAN+rVV10": 221.6, "r²SCAN": 223.4, "PBEsol": 204.0, "LDA": 212.3, "HSE06": 217.9, "methods_agree_on_the_sign": "yes"}, "rock salt": {"r²SCAN+rVV10": 433.4, "LDA": 403.0, "HSE06": 455.6, "methods_agree_on_the_sign": "yes among these, but there is no value in r²SCAN and PBEsol"}, "zinc blende": {"r²SCAN+rVV10": 85.2, "r²SCAN": 85.1, "PBEsol": 78.1, "LDA": 81.3, "HSE06": 93.8, "methods_agree_on_the_sign": "yes"}}, "lowest_of_these": {"r²SCAN+rVV10": "wurtzite", "r²SCAN": "wurtzite", "PBEsol": "wurtzite", "LDA": "wurtzite", "HSE06": "wurtzite"}, "changes": {"from": "GaN, stress-free", "the layered hexagonal (held flat) phase's energy over the wurtzite phase's, in meV per formula unit": {"r²SCAN+rVV10": -268.6, "r²SCAN": -272.0, "PBEsol": -264.1, "LDA": -274.7, "HSE06": -271.8, "methods_agree_on_the_sign": "yes"}, "the rock salt phase's energy over the wurtzite phase's, in meV per formula unit": {"r²SCAN+rVV10": -457.9, "LDA": -477.6, "HSE06": -499.5, "methods_agree_on_the_sign": "yes among these, but there is no value in r²SCAN and PBEsol"}, "the zinc blende phase's energy over the wurtzite phase's, in meV per formula unit": {"r²SCAN+rVV10": 71.5, "r²SCAN": 71.1, "PBEsol": 66.5, "LDA": 70.5, "HSE06": 74.9, "methods_agree_on_the_sign": "yes"}, "the wurtzite phase's gap, in eV": {"r²SCAN+rVV10": 0.06, "r²SCAN": 0.13, "PBEsol": 0.13, "LDA": -0.16, "HSE06": -0.08, "methods_agree_on_the_sign": "no"}, "the wurtzite phase's last filled and first empty levels, in eV": {"HSE06": [-0.08, -0.16]}}, "phases": {"wurtzite": {"search": "PET-MAD relaxed 51 starts, of which 50 kept this phase, and r²SCAN+rVV10 refined 2.", "r²SCAN+rVV10": {"a_A": 3.232, "c_A": 5.006, "c_over_a": 1.549, "mean_u": 0.3972, "least_and_most_buckling_of_a_column_A": [0.03, 0.77], "volume_per_cation_site_A3": 22.64, "by_element": {"Ga": {"coordination": 3.9, "bond_A": 1.948, "bader_charge_e": 1.63}, "Be": {"coordination": 3.5, "bond_A": 1.772, "bader_charge_e": 1.73}, "Zr": {"coordination": 4.2, "bond_A": 2.087, "bader_charge_e": 2.31}, "N": {"coordination": 3.6, "bond_A": 1.921, "bader_charge_e": -1.82}}}, "r²SCAN": {"a_A": 3.239, "c_A": 5.018}, "PBEsol": {"a_A": 3.231, "c_A": 4.996}, "LDA": {"a_A": 3.203, "c_A": 4.953}, "gap_eV": {"r²SCAN+rVV10": 2.43, "r²SCAN": 2.49, "PBEsol": 2.02, "LDA": 1.97, "HSE06": 3.18}}, "layered hexagonal (held flat)": {"r²SCAN+rVV10": {"a_A": 3.315, "c_A": 4.741, "c_over_a": 1.43, "mean_u": 0.5, "least_and_most_buckling_of_a_column_A": [0.0, 0.0], "volume_per_cation_site_A3": 22.56, "by_element": {"Ga": {"coordination": 3.6, "bond_A": 1.949, "bader_charge_e": 1.66}, "Be": {"coordination": 3.0, "bond_A": 1.732, "bader_charge_e": 1.73}, "Zr": {"coordination": 4.3, "bond_A": 2.095, "bader_charge_e": 2.31}, "N": {"coordination": 3.2, "bond_A": 1.902, "bader_charge_e": -1.84}}}, "r²SCAN": {"a_A": 3.317, "c_A": 4.776}, "PBEsol": {"a_A": 3.321, "c_A": 4.706}, "LDA": {"a_A": 3.295, "c_A": 4.658}, "gap_eV": {"r²SCAN+rVV10": 1.25, "r²SCAN": 1.33, "PBEsol": 0.91, "LDA": 0.83, "HSE06": 1.97}, "last_filled_and_first_empty_levels'_shifts_from_the_wurtzite_phase_eV": {"HSE06": [1.0, -0.22]}}, "rock salt": {"search": "PET-MAD relaxed 43 starts, of which 13 kept this phase, and r²SCAN+rVV10 refined 2.", "r²SCAN+rVV10": {"a_A": 4.345, "volume_per_cation_site_A3": 20.5, "by_element": {"Ga": {"coordination": 5.0, "bond_A": 2.071, "bader_charge_e": 1.69}, "Zr": {"coordination": 5.3, "bond_A": 2.175, "bader_charge_e": 2.38}, "Be": {"coordination": 3.0, "bond_A": 1.713, "bader_charge_e": 1.73}, "N": {"coordination": 3.6, "bond_A": 1.954, "bader_charge_e": -1.87}}}, "LDA": {"a_A": 4.292}, "gap_eV": {"r²SCAN+rVV10": 2.29, "LDA": 1.78, "HSE06": 2.99}, "last_filled_and_first_empty_levels'_shifts_from_the_wurtzite_phase_eV": {"HSE06": [-0.07, -0.26]}}, "zinc blende": {"search": "PET-MAD relaxed 51 starts, of which 51 kept this phase, and r²SCAN+rVV10 refined 2.", "r²SCAN+rVV10": {"a_A": 4.495, "volume_per_cation_site_A3": 22.71, "by_element": {"Ga": {"coordination": 4.0, "bond_A": 1.954, "bader_charge_e": 1.6}, "Zr": {"coordination": 4.0, "bond_A": 2.058, "bader_charge_e": 2.27}, "Be": {"coordination": 3.7, "bond_A": 1.809, "bader_charge_e": 1.73}, "N": {"coordination": 3.8, "bond_A": 1.935, "bader_charge_e": -1.8}}}, "r²SCAN": {"a_A": 4.506}, "PBEsol": {"a_A": 4.492}, "LDA": {"a_A": 4.452}, "gap_eV": {"r²SCAN+rVV10": 2.4, "r²SCAN": 2.46, "PBEsol": 2.01, "LDA": 1.96, "HSE06": 3.03}, "last_filled_and_first_empty_levels'_shifts_from_the_wurtzite_phase_eV": {"HSE06": [-0.29, -0.43]}}}, "r²SCAN+rVV10_structure_of_the_wurtzite_phase": {"cell_A": [[9.695, 0.0, 0.0], [0.0, 11.195, 0.0], [0.0, 0.0, 10.012]], "fractional_positions": {"Ga": "0.0070 0.0070 0.0148; 0.1695 0.2459 0.0153; 0.0085 0.0053 0.4966; 0.1650 0.2379 0.5026; 0.0121 0.1683 0.7545; 0.1892 0.4067 0.7500; 0.0075 0.6743 0.2497; 0.0003 0.4935 0.5139; 0.0003 0.6590 0.7499; 0.3152 0.1607 0.2546; 0.4929 0.4003 0.2522; 0.4939 0.2377 0.5270; 0.4799 0.9273 0.2458; 0.4759 0.9496 0.7618; 0.8377 0.2357 0.0034; 0.6641 0.9995 0.4995; 0.8367 0.2401 0.5049; 0.6687 0.1646 0.7585; 0.8289 0.4062 0.7563; 0.6608 0.4939 0.9971; 0.8477 0.9233 0.2466; 0.6668 0.4895 0.5140; 0.8340 0.7469 0.4980; 0.6734 0.6527 0.7648", "Be": "0.0129 0.1606 0.2594; 0.1722 0.3965 0.2662; 0.1674 0.9378 0.2535; 0.1761 0.9682 0.7640; 0.3222 0.0119 0.0071; 0.3192 0.0170 0.5121; 0.3119 0.1581 0.7575; 0.5001 0.4244 0.7583; 0.3410 0.4962 0.9635; 0.3311 0.6491 0.7359; 0.6652 0.9948 0.0090; 0.8383 0.7583 0.0088", "Zr": "0.0164 0.4990 0.9880; 0.1605 0.7692 0.9661; 0.1667 0.7696 0.5159; 0.4862 0.2478 0.9579; 0.4996 0.7597 0.9623; 0.3202 0.6581 0.2105; 0.3311 0.4892 0.4816; 0.5036 0.7581 0.5179; 0.6598 0.1579 0.2359; 0.8517 0.4072 0.2505; 0.6726 0.6689 0.2273; 0.8379 0.9165 0.7593", "N": "0.0123 0.0103 0.2053; 0.1526 0.2532 0.2065; 0.9976 0.1654 0.4356; 0.1489 0.4039 0.4430; 0.0167 0.0008 0.6949; 0.1775 0.2445 0.6949; 0.0036 0.1696 0.9446; 0.1970 0.4120 0.9434; 0.0217 0.5061 0.1932; 0.1563 0.7708 0.1876; 0.9996 0.6617 0.4481; 0.1781 0.9342 0.4351; 0.0028 0.4894 0.7108; 0.1813 0.7319 0.7230; 0.9783 0.6765 0.9428; 0.1739 0.9438 0.9293; 0.3165 0.0011 0.1819; 0.4822 0.2455 0.1767; 0.3349 0.1611 0.4484; 0.5152 0.3984 0.4479; 0.3177 0.0141 0.6847; 0.4985 0.2549 0.7233; 0.3138 0.1538 0.9339; 0.4924 0.4347 0.9334; 0.3209 0.4792 0.2459; 0.4979 0.7602 0.1846; 0.3332 0.6764 0.4402; 0.4928 0.9253 0.4444; 0.3469 0.5039 0.6935; 0.4905 0.7401 0.7309; 0.3255 0.6473 0.9877; 0.4968 0.9403 0.9514; 0.6652 0.9836 0.1866; 0.8495 0.2341 0.1976; 0.6642 0.1651 0.4478; 0.8342 0.4125 0.4563; 0.6564 0.0007 0.6936; 0.8365 0.2425 0.6985; 0.6748 0.1482 0.9584; 0.8293 0.4062 0.9554; 0.6623 0.4841 0.1938; 0.8482 0.7569 0.1864; 0.6699 0.6580 0.4413; 0.8351 0.9142 0.4483; 0.6615 0.4907 0.7059; 0.8313 0.7370 0.6911; 0.6877 0.6674 0.9655; 0.8302 0.9124 0.9589"}}, "notes_on_the_results": {"doubts": ["In r²SCAN, the rock salt phase distorted past our own limit of 0.40 Å rms. It ended 0.53 Å rms from that lattice's sites.", "In PBEsol, the rock salt phase distorted past our own limit of 0.40 Å rms. It ended 0.40 Å rms from that lattice's sites."]}, "run_times": ["one phase's search with PET-MAD, and its r²SCAN+rVV10 relaxations in our DFT code, 6 runs (96 atoms): 109 to 605 s each on 8 vCPUs (AMD EPYC, AMD EPYC 9755, Intel Xeon).", "one route's r²SCAN+rVV10 relaxations and elastic bands in our DFT code, with starts and steps from PET-MAD (96 atoms): 909 s on 8 vCPUs (AMD EPYC 9755).", "r²SCAN+rVV10 single points in our DFT code, with a search for lower electronic states and Bader charges (96 atoms): 1,089 s on 8 vCPUs (AMD EPYC 9755).", "the phases, bands and saddle relaxed again in r²SCAN, in our DFT code, with steps from PET-MAD (96 atoms): 1,136 s on 8 vCPUs (AMD EPYC 9755).", "r²SCAN single points in our DFT code, with a search for lower electronic states (96 atoms): 431 s on 8 vCPUs (AMD EPYC 9755).", "the phases, bands and saddle relaxed again in PBEsol, in our DFT code, with steps from PET-MAD (96 atoms): 516 s on 8 vCPUs (AMD EPYC 9755).", "PBEsol single points in our DFT code, with a search for lower electronic states (96 atoms): 118 s on 8 vCPUs (AMD EPYC 9755).", "the phases, bands and saddle relaxed again in LDA, in our DFT code, with steps from PET-MAD (96 atoms): 574 s on 8 vCPUs (AMD EPYC 9755).", "LDA single points in our DFT code, with a search for lower electronic states (96 atoms): 127 s on 8 vCPUs (AMD EPYC 9755).", "HSE06 single points in our DFT code, with a search for lower electronic states (96 atoms): 76 s on one H100."]}